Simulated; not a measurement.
{"formula": "MgZn3Se4", "space_group": "I-42m", "property": "point defect", "of": {"defect": "Al on Mg's site"}, "method": {"name": "r²SCAN supercell at one k-point, searched from several starting structures in PBEsol, corrected for its size, and set against HSE06's band edges", "program": "VASP 6.6.1, with our DFT code for the band edges and the permittivity, and pydefect 0.10.1 for the correction", "known_error": "Twenty donors' levels were 0.15 eV from measured ones on average, but the seven deeper than 0.1 eV were 0.4 off and the worst 1.4; formation energies were 0.5 eV off for Schottky and Frenkel pairs, nearly all in halides, and a like calculation of neutral oxygen vacancies was 0.8 eV off."}, "notes": ["Charges from +1 to −1 were calculated, in a supercell of 48 atoms whose images lie 10.7 Å apart. There, at one mean-value k-point, away from Γ, VASP relaxed ten defect structures with PBEsol, and then, with r²SCAN, the best at each charge that the defect held. A relaxation stops, often at its first step in the second functional, once it is predicted to gain under 4 meV more in the first or 8 meV in the second, and that gain is counted. One that runs out of steps may have up to 50 meV left. The size correction (after Kumagai and Oba) uses a static permittivity of 8.7.", "The remaining notes are on the crystal's structure and ground state.", "The gap in r²SCAN is typically 20 to 30% too narrow, by our tests."], "caution": "Some of these results are doubtful; see the notes after them.", "values": {"host_band_gap_eV": 2.68, "stable_charges": [1, 0], "transition_levels": [{"charges": "+1/0", "above_valence_band_eV": 2.65, "below_conduction_band_eV": 0.03, "kind": "shallow donor"}], "formation_energy_with_fermi_level_at_valence_band_top_eV": {"+1": -1.74, "0": 0.91}, "formation_energy_with_fermi_level_in_mid_gap_eV": -0.4, "growth_for_these_energies": {"favours_the_defect": "most", "chemical_potentials_from_elements_at_0_K_eV": {"Al": -0.07, "Mg": -1.24}, "in_equilibrium_with": ["the phases into which the crystal would decompose, in its place", "elemental Zn", "solid ZnSe from the Materials Project", "solid ZnAl₂Se₄ from the Materials Project"]}}, "structure": {"cell": {"a": 5.739, "c": 11.464}, "sites": [["Mg", "2a", 0, 0, 0], ["Zn", "2b", 0, 0, 0.5], ["Zn", "4d", 0, 0.5, 0.25], ["Se", "8i", 0.2422, 0.2422, 0.3718]], "relaxed_in": "r²SCAN", "starting_structure": "a calculated one from the Alexandria database"}, "ground_state": {"method": "r²SCAN", "program": "our DFT code", "energy_above_hull_meV_per_atom": 11, "magnetic_order": "none"}, "notes_on_the_results": {"notes": ["Aligned by the mean electrostatic potential, HSE06's valence-band top lies 0.34 eV below r²SCAN's, and its conduction-band bottom 0.16 eV above r²SCAN's, whose gap is 2.18 eV with the supercell's settings. Unless it is said below, a deep level stays put while those edges move, so its depth changes by that edge's shift.", "The level (+1/0) is shallow: no deeper state of its electron was found by a search that began in PBEsol, and a hydrogen-like model with a calculated band mass of 0.16 free-electron masses binds it by roughly 0.029 eV.", "At a charge of +1, it has 4 Se at 2.43 Å, where Mg had 4 Se at 2.56 Å.", "These energies put the crystal 11 meV per atom above its competing phases of other formulas, which is within the functional's error, so it is taken as level with them, which narrows the chemical potentials' range or fixes them.", "With the Fermi level at the valence-band top, the formation energy is 4.67 eV at a charge of −1. By these runs that charge is never stable, and in a larger cell the defect may not keep it.", "With the Fermi level less than 1.74 eV above the valence-band top its energy is below zero, so it would form until it had pushed the Fermi level back.", "Only the nearest neighbours are listed, so longer bonds may be left out. HSE06 often makes so wide a gap too narrow, by a few tenths of an eV or, in the widest, by over 2 eV, so levels may lie further from one edge or both than is given, and one just inside the true gap may be missed. The edges' error also passes into the formation energies of charged states, and of those with a shallow or localised carrier."]}, "run_times": {"this_property": ["Our DFT code, r²SCAN single point (8 atoms, 75 k-points): 8 s on 4 vCPUs (Intel Xeon 6975P-C).", "Our DFT code, HSE06 single point with band energies (8 atoms, 75 k-points, bands at 1 k-point): 45 s on 16 vCPUs (Intel Xeon).", "Our DFT code, r²SCAN single point with band energies (8 atoms, 5×5×5 k-mesh, bands at 4 k-points): 6 s on 4 vCPUs (Intel Xeon 6975P-C).", "Our DFT code, r²SCAN DFPT Γ-point phonons, permittivity and Born charges with their ground state (8 atoms, 75 k-points, further k-points of its own for the field's response): 2.3 min on 4 vCPUs (Intel Xeon Platinum 8488C).", "pydefect, finite-size charge corrections, 9 runs: 2 s each on 4 vCPUs, summing to 18 s.", "Its runs, timed or not, include those on the perfect crystal, and any on an element, but not those behind its hull of competing phases."]}}